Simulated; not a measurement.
{"formula": "GdFeO3", "space_group": "Pnma", "property": "the elastic constants, and the bulk, shear and Young's moduli", "method": {"name": "small strains, starting from the crystal as relaxed in revPBE+D3", "program": "our DFT code", "run_in": "revPBE+D3", "as_run": ["Our DFT code strained the relaxed crystal, in revPBE+D3."], "in_general": "The cell is strained slightly along each independent direction, its atoms are relaxed, and the elastic constants are read from the stresses, in the ground state's own method and magnetic order. The moduli are Hill's means for a dense polycrystal at 0 K. They say how a perfect crystal gives at first, and nothing of when it yields or breaks. Our DFT code, VASP or ABINIT gives the forces and stresses, and our own scripts fit the constants to them. Outside our DFT code they also relax the atoms, and they correct VASP's stress for its cutoff."}, "notes": ["Our DFT code strained the relaxed crystal, in revPBE+D3."], "values": {"bulk_modulus_in_GPa": 169, "shear_modulus_in_GPa": 72, "Young's_modulus_in_GPa": 189}, "structure": {"cell": {"a": 5.645, "b": 7.653, "c": 5.323}, "sites": [["Gd", "4c", 0.0678, 0.25, 0.4819], ["Fe", "4a", 0, 0, 0], ["O", "4c", 0.466, 0.25, 0.6053], ["O", "8d", 0.1966, 0.5541, 0.6946]], "relaxed_in": "revPBE+D3", "starting_structure": "a measured one from the Crystallography Open Database"}, "notes_on_the_results": {"notes": ["Elastic constants in GPa (atoms relaxed under strains of about 1%, x along a and y in the plane of a and b): C₁₁ = 261, C₁₂ = 136, C₁₃ = 129, C₂₂ = 242, C₂₃ = 117, C₃₃ = 257, C₄₄ = 78.5, C₅₅ = 60.6, C₆₆ = 102.", "A polycrystal, by Hill's mean: bulk modulus 169 GPa, shear modulus 72.0 GPa, Young's modulus 189 GPa, Poisson's ratio 0.31."]}, "run_times": {"this_calculation": ["Our DFT code, revPBE+D3 relaxation in a fixed cell for the elastic constants, 7 runs (20 atoms, 240 k-points, spin-polarised): from 2.6 min to 13 min (both of those: 6 steps) on 16 vCPUs, summing to 52 min."]}}